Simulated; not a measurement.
{"formula": "Ba3In2O6", "space_group": "I4/mmm", "property": "barrier to an ion's migration", "of": {"ion": "Ba", "charge": 2, "mechanism": "interstitial", "path": "the easiest"}, "method": {"name": "HSE06 in a supercell, on paths from nudged elastic bands in the learned potential PET-MAD", "program": "The DFT code, with UPET 0.3.1 and ASE 3.30 for the paths", "known_error": "In our tests on 21 barriers of charged defects in insulators, nearly all of them vacancies, HSE06 missed the measured one by 0.16 eV on average and was too low in 17, where r²SCAN missed by 0.13 eV."}, "notes": ["The barrier is the least energy, above the lowest form of one isolated interstitial, at which the hops that were found join into an endless path. The energy to make the interstitial, its binding to other defects, and zero-point motion are left out.", "The supercell has 99 atoms and repeats every 12.6 Å, with the crystal's lattice held. The interstitial is made by adding Ba²⁺, against a uniform background charge, so no polaron goes with it. The lattice is r²SCAN's, and HSE06's own could give another barrier. The potential has no notion of charge, so its own energies may be those of another charge.", "The potential's own values, the hops' lengths and the size corrections come from structures that the learned potential PET-MAD relaxed and DFT didn't. The potential was trained on r²SCAN, and has no notion of charge.", "Each energy has its own size correction, for the strain between the defect and its periodic copies, which the potential finds in a cell of 198 atoms.", "HSE06 samples the supercell's whole zone with one special k-point.", "Fixed settings of the search for hops, unless a run says otherwise: BFGS relaxes the defect's forms to 0.015 eV/Å or for 150 steps, whichever comes first. A band starts with 5 to 9 images between its ends, and has springs of 1 eV/Å² and the improved tangent. FIRE moves it to 0.3 eV/Å or for 25 steps, and then, with its top image climbing and looser limits for the others, to 0.04 eV/Å or for 80 steps. A band that passes a resting place is split there. A top image that hasn't settled is then moved on its own, by BFGS. A hop is given up if its ends relax to other places, if over 0.12 eV/Å is left on its top image, or if an atom jumps over 2.2 Å between images. In a larger cell BFGS relaxes each form and saddle to 0.01 eV/Å or for 110 steps, with a saddle kept from moving along its band. Any band still running 120 minutes into the search is stopped, and so is any relaxation at 180 minutes.", "Fixed settings of DFT's correction of a hop: it takes up to 10 quasi-Newton steps, which start from the potential's force constants and move no atom over 0.2 Å. They end once the next is predicted to change the energy by under 0.02 eV, or 0.06 after the last that is allowed, and that change is added. A saddle whose first forces reach 0.15 eV/Å (rms) is also tested by a step off it, if any step is left. HSE06 takes its own such steps after the semilocal functional's, from that one's geometry and force constants wherever it has settled the cell.", "The remaining notes are on the crystal's structure and ground state.", "The gap of an oxide of Zn, Cd, In or tetravalent Sn in r²SCAN is often half the real one."], "caution": "Some of these results are doubtful; see the notes after them.", "structure": {"cell": {"a": 4.203, "c": 21.652}, "sites": [["Ba", "2a", 0, 0, 0], ["Ba", "4e", 0, 0, 0.1831], ["In", "4e", 0, 0, 0.3977], ["O", "4e", 0, 0, 0.3016], ["O", "8g", 0, 0.5, 0.084]], "relaxed_in": "r²SCAN", "starting_structure": "a measured one from the Crystallography Open Database"}, "values": {"barrier_eV": 0.62, "path_crosses_the_crystal": "in the ab plane", "hops_calculated_in_DFT": [{"between": "two like interstitial sites", "atoms_move_by_Å": [2.56, 2.55], "saddle_above_the_lowest_form_eV": 0.62}], "neighbours_of_the_ion_that_moves_farthest": {"at_the_limiting_saddle": "5 O at 2.45 to 2.65 Å and 2 In at 3.34 Å", "nearest_other_atom_there": "Ba at 3.11 Å", "nearest_O_there_had_they_not_moved": "2.20 to 3.20 Å"}, "size_correction_in_the_barrier_eV": -0.12, "by_the_learned_potential_alone": {"barrier_eV": 0.82, "energies_along_the_limiting_hop_without_size_correction_eV": [0.0, 0.36, 0.82, 0.94, 0.77, 0.32, 0.0], "limiting_hop_bows_by_Å": 0.1}}, "ground_state": {"method": "r²SCAN", "program": "dft", "energy_above_hull_meV_per_atom": 0, "magnetic_order": "none"}, "notes_on_the_results": {"notes": ["As the potential relaxes it, without DFT, the interstitial is at (0.00, 0.50, 0.25), with 6 O at 2.59 to 2.90 Å and 4 In at 3.72 Å.", "For comparison, r²SCAN by the DFT code puts the limiting saddle 0.71 eV above the same form of the interstitial, with the same correction for the cell's size, where HSE06 has 0.62.", "On the interstitial as r²SCAN had relaxed it, HSE06 found forces of 0.10 eV/Å (rms), and took 1 step, which moved atoms by up to 0.03 Å. On the saddle as r²SCAN had relaxed it, HSE06 found forces of 0.10 eV/Å (rms), and took 1 step, which moved atoms by up to 0.08 Å.", "In the supercell the potential has 0.94 eV for the saddle that limits its own easiest path, and on the same structures, with no atom moved, a second potential, PET-OMat, has 0.92 eV.", "The search follows a limited number of forms and hops, and can miss a lower path. Of 4 candidate hops, 1 was followed to a saddle."]}, "run_times": {"this_property": ["HSE06 single point, 5 runs: from 13 s (11 atoms, 25 k-points) to 5.8 min (100 atoms, 1 k-point, charged cell) on 16 vCPUs (AMD EPYC), summing to 21 min.", "r²SCAN single point, 5 runs: from 3 s (11 atoms, 25 k-points) to 1.8 min (100 atoms, 1 k-point, charged cell) on 4 vCPUs (AMD EPYC), summing to 7.3 min.", "The learned potential PET-MAD, relaxations and nudged elastic bands for an interstitial's hops (100 atoms, at least 1 path, minima and saddles relaxed again with 199 atoms): 4.8 min on 16 vCPUs (AMD EPYC).", "The learned potential PET-MAD, finite-difference Hessian to precondition DFT's steps, 2 runs (100 atoms): 89 to 90 s each on 4 vCPUs (Intel Xeon).", "Together these used 7.6 vCPU-hours."]}}